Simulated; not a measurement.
{"formula": "MgZnGa5", "space_group": "P4/mmm", "property": "orbital make-up of the electronic states", "method": {"name": "r²SCAN, with Löwdin's projections of the states", "program": "our DFT code", "known_error": "In our tests on 61 crystals, our DFT code and VASP agreed within 0.05 eV on a centre and 1 point on a share nine times in ten, but another choice of orbitals often changes a share by 10 to 60% of itself, and typically moves a centre by 0.1 eV, or by 0.3 for an early metal's d and 0.7 for a metal's p."}, "notes": ["Our DFT code projects the states on free atoms' orbitals, made orthogonal by Löwdin's method, and our own script averages over energy, so counts and shares are approximate.", "A shell's centre is the mean energy of the middle 80% of its filled states, over all its element's atoms, and its marks are the means around their 10% and 90% points. Its count includes its share of the bonds, so a formally empty shell has one too.", "In our tests against measurement (in arXiv:1505.05245 and arXiv:2007.11150), r²SCAN put the d states of Zn and Cd 1.6 to 3.2 eV too high.", "Energies are from the Fermi level, and states are counted down to −17 eV. A shell may have gaps between its marks, so its centre is a mean and needn't be a level. Weight in a distant band can pull a mark far out, and the centre too.", "Densities of states are of both spins, and are converged to about 5%, except beside narrow peaks and in dips. Those at the Fermi level are averaged over about 0.1 eV, so beside a steep edge they take in its tail.", "The rest of the states lies in shells that aren't named, such as most elements' outer s, or in no orbital, as between the atoms. Most metals' empty p shells aren't projected on, so their neighbours' counts and shares take in part of that weight."], "caution": "The crystal's structure or ground state is in some doubt; see the notes after the results.", "values": {"filled_shells": {"Zn 3d": {"electrons_per_atom": 9.9, "centre_eV": -7.92, "lower_mark_eV": -8.2, "upper_mark_eV": -7.6}, "Ga 4s": {"electrons_per_atom": 1.3, "centre_eV": -5.82, "lower_mark_eV": -9.8, "upper_mark_eV": -1.3}, "Ga 4p": {"electrons_per_atom": 2.2, "centre_eV": -3.87, "lower_mark_eV": -8.7, "upper_mark_eV": -0.7}}, "states_at_the_fermi_level_per_eV_per_atom": 0.36, "mean_states_per_eV_per_atom_in_ranges_from_the_fermi_level": {"−1.5 to 0 eV": 0.34, "−0.3 to 0 eV": 0.39, "0 to 0.3 eV": 0.36, "0 to 1.5 eV": 0.34}, "shares_at_the_fermi_level_percent": {"Ga 4p": 67, "Ga 4s": 21, "Zn 3d": 1, "the rest": 12}, "states_at_the_fermi_level_per_eV_per_atom_of_its_element": {"Zn 3d": 0.017, "Ga 4s": 0.11, "Ga 4p": 0.34}}, "structure": {"cell": {"a": 4.066, "c": 7.613}, "sites": [["Mg", "1a", 0, 0, 0], ["Zn", "1b", 0, 0, 0.5], ["Ga", "1c", 0.5, 0.5, 0], ["Ga", "4i", 0, 0.5, 0.28]], "relaxed_in": "r²SCAN", "starting_structure": "a calculated one from the Alexandria database"}, "ground_state": {"method": "r²SCAN", "program": "our DFT code", "energy_above_hull_meV_per_atom": 105, "magnetic_order": "none"}, "notes_on_the_results": {"notes": ["Within 1.5 eV of the Fermi level the density of states, per eV and atom and averaged over about 0.1 eV, is highest (0.40) at −0.15 eV. Within 1.5 eV of the Fermi level it is lowest (0.30) at −1.00 eV.", "The remaining notes are on the crystal's structure and ground state.", "The crystal's relaxation moved far from the starting structure."]}, "run_times": {"this_property": ["Our DFT code, r²SCAN single point with density of states (7 atoms, 405 k-points, 2,304-point k-mesh for the density of states): 33 s on 4 vCPUs (AMD EPYC)."]}}